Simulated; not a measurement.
{"formula": "ScPd6Sb2", "space_group": "C2/m", "property": "orbital make-up of the electronic states", "method": {"name": "r²SCAN, with Löwdin's projections of the states", "program": "our DFT code", "known_error": "In our tests on 61 crystals, our DFT code and VASP agreed within 0.05 eV on a centre and 1 point on a share nine times in ten, but another choice of orbitals often changes a share by 10 to 60% of itself, and typically moves a centre by 0.1 eV, or by 0.3 for an early metal's d and 0.7 for a metal's p."}, "notes": ["Our DFT code projects the states on free atoms' orbitals, made orthogonal by Löwdin's method, and our own script averages over energy, so counts and shares are approximate.", "A shell's centre is the mean energy of the middle 80% of its filled states, over all its element's atoms, and its marks are the means around their 10% and 90% points. Its count includes its share of the bonds, so a formally empty shell has one too.", "Energies are from the Fermi level, and states are counted down to −12 eV, or −17 for Sc 3d, Sb 5s and Sb 5p. A shell may have gaps between its marks, so its centre is a mean and needn't be a level. Weight in a distant band can pull a mark far out, and the centre too.", "Densities of states are of both spins, and are converged to about 5%, except beside narrow peaks and in dips. Those at the Fermi level are averaged over about 0.1 eV, so beside a steep edge they take in its tail.", "The rest of the states lies in shells that aren't named, such as most elements' outer s, or in no orbital, as between the atoms. Most metals' empty p shells aren't projected on, so their neighbours' counts and shares take in part of that weight.", "The d shell of Sc is wide enough to take in part of the neighbours' states, so its weight in the filled states and at the Fermi level can be too high.", "These states are calculated without spin–orbit coupling, which would split Sb 5p."], "structure": {"cell": {"a": 9.015, "b": 4.264, "c": 8.274, "beta": 108.09}, "sites": [["Sc", "2a", 0, 0, 0], ["Pd", "4i", 0.0092, 0, 0.3232], ["Pd", "4i", 0.3394, 0, 0.4376], ["Pd", "4i", 0.3477, 0, 0.0945], ["Sb", "4i", 0.3036, 0, 0.7489]], "relaxed_in": "r²SCAN", "starting_structure": "a calculated one from the Alexandria database"}, "values": {"filled_shells": {"Sc 3d": {"electrons_per_atom": 1.8, "centre_eV": -3.14, "lower_mark_eV": -6.1, "upper_mark_eV": -0.5}, "Pd 4d": {"electrons_per_atom": 9.4, "centre_eV": -3.2, "lower_mark_eV": -5.0, "upper_mark_eV": -1.5}, "Sb 5s": {"electrons_per_atom": 1.5, "centre_eV": -10.42, "lower_mark_eV": -11.4, "upper_mark_eV": -3.4}, "Sb 5p": {"electrons_per_atom": 3.4, "centre_eV": -4.46, "lower_mark_eV": -6.3, "upper_mark_eV": -0.9}}, "states_at_the_fermi_level_per_eV_per_atom": 0.41, "mean_states_per_eV_per_atom_in_ranges_from_the_fermi_level": {"−1.5 to 0 eV": 0.59, "−0.3 to 0 eV": 0.44, "0 to 0.3 eV": 0.47, "0 to 1.5 eV": 0.41}, "shares_at_the_fermi_level_percent": {"Pd 4d": 45, "Sb 5p": 24, "Sc 3d": 12, "Sb 5s": 5, "the rest": 14}, "states_at_the_fermi_level_per_eV_per_atom_of_its_element": {"Sc 3d": 0.45, "Pd 4d": 0.28, "Sb 5s": 0.085, "Sb 5p": 0.45}}, "ground_state": {"method": "r²SCAN", "program": "our DFT code", "energy_above_hull_meV_per_atom": 74, "magnetic_order": "none"}, "notes_on_the_results": {"notes": ["Within 1.5 eV of the Fermi level the density of states, per eV and atom and averaged over about 0.1 eV, is highest (0.97) at −1.25 eV. Within 1.5 eV of the Fermi level it is lowest (0.30) at +0.65 eV."]}, "run_times": {"this_property": ["Our DFT code, r²SCAN single point with density of states (9 atoms, 405 k-points, 2,601-point k-mesh for the density of states): 44 s on 16 vCPUs (AMD EPYC)."]}}